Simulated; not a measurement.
{"formula": "Tl2Ni3PtS6", "space_group": "P-3m1", "property": "relaxed structure and formation energy", "method": {"name": "r²SCAN", "program": "our DFT code", "known_error": "On compounds other than oxides and halides in our tests, it missed measured formation enthalpies by 0.06 eV per atom and volumes by 1.6% on average. Its competing phases and elements may have used any of our builds. Put on one zero, their energies agreed within 0.13 meV per atom in nine of ten, but about one magnetic run in fifty ended in another state."}, "notes": ["A learned potential took the relaxation's first steps, and DFT finished it. No distortion of lower symmetry was looked for, except any that an order of spins or orbitals brings, so the crystal may be unstable against one.", "The values with spin–orbit coupling rest on a further run, with no atom moved. All the others leave it out. In our tests on six compounds, our DFT code and VASP differed by 0.01 eV per atom on average in the coupling's effect on the formation energy.", "The hull is built from a list of measured and predicted phases of these elements, in the same method. Most of those were relaxed by a learned potential and then loosely by DFT, which in a few left the potential's cell as it was.", "In our tests the cohesive energies of 22 transition metals missed by 0.4 eV per atom on average, and a compound carries its elements' errors in proportion.", "Without spin–orbit coupling, which lowers free atoms of Tl, Pb, Bi and Po, the cohesive energy is too high.", "Our list of phases has no other structure of this formula, so none was compared."], "caution": "Some of these results are doubtful; see the notes after them.", "structure": {"cell": {"a": 6.861, "c": 6.024}, "sites": [["Tl", "2d", "1/3", "2/3", 0.369], ["Ni", "3e", 0.5, 0, 0], ["Pt", "1a", 0, 0, 0], ["S", "6i", 0.1775, 0.8225, 0.8168]], "relaxed_in": "r²SCAN", "before_relaxation": {"source": "a calculated one from the Open Quantum Materials Database", "space_group": "P-3m1", "cell": {"a": 6.9, "c": 6.055}, "sites": [["Tl", "2d", "1/3", "2/3", 0.373], ["Ni", "3e", 0.5, 0, 0], ["Pt", "1a", 0, 0, 0], ["S", "6i", 0.1777, 0.8223, 0.8186]]}}, "values": {"formation_energy_eV_per_atom": -0.497, "energy_above_hull_meV_per_atom": 7, "cohesive_energy_eV_per_atom": 3.96, "band_gap_eV": 0.54, "gap_is_direct": false, "least_direct_gap_eV": 0.84, "density_g_per_cm3": 6.58, "volume_Å3_per_atom": 20.46, "magnetic_order": "none", "formation_energy_with_spin_orbit_eV_per_atom": -0.477, "band_gap_with_spin_orbit_eV": 0.52, "least_direct_gap_with_spin_orbit_eV": 0.79, "dimensions_of_bonding": 3, "is_polar": false, "nearest_neighbours_Å": {"Ni–S": 2.21, "Pt–S": 2.38, "Tl–Ni": 2.98}, "neighbours": {"Tl": "3 Ni at 2.98 Å and 3 S at 3.27 Å [6 more S at 3.61 Å]", "Ni": "4 S at 2.21 Å and 2 Tl at 2.98 Å [NiS₄ square]", "Pt": "6 S at 2.38 Å [PtS₆ octahedron, angles 80 to 100°]", "S": "2 Ni at 2.21 Å, 1 Pt at 2.38 Å and 1 Tl at 3.27 Å"}, "shortest_distances_of_other_pairs_Å": {"Ni–Ni": 3.43, "Ni–Pt": 3.43}, "lowest_mixture_of_other_formulas": [{"formula": "TlNi2S3", "space_group": "P-3m1", "share_of_atoms": 0.75, "formation_energy_eV_per_atom": -0.489, "structure_is_by_analogy": true}, {"formula": "TlPt2S3", "space_group": "P-3m1", "share_of_atoms": 0.25, "formation_energy_eV_per_atom": -0.549, "structure_is_from": "the Materials Project"}], "energy_above_that_mixture_meV_per_atom": 7}, "notes_on_the_results": {"notes": ["With a gap as narrow as this crystal's, r²SCAN can put the wrong valley lowest, as it does in Ge.", "Through its 3 S, Tl shares edges with 3 Ni, and corners with 3 Pt. Through its 4 S, Ni shares edges with 2 Tl and 2 Pt, and corners with 4 Ni (Ni–S–Ni 102°). Through its 6 S, Pt shares edges with 6 Ni, and corners with 6 Tl.", "The formation energy is relative to hcp Tl, ferromagnetic fcc Ni, fcc Pt and orthorhombic S₈.", "No lower state came from starting with parallel spins.", "The band gap is indirect, from M to H. The least direct gap lies at a point near k = (0.35, 0.29, 0.5). Here k is in the reciprocal axes of the conventional cell.", "Without spin–orbit coupling, a narrow gap in r²SCAN of a compound of Sb, Te, Hg or Tl can be too wide as well as too narrow."]}, "run_times": {"relaxation_and_ground_state": ["The learned potential PET-OMat, first guess at the structure, which DFT may not use (12 atoms): 10 s on 4 vCPUs (Intel Xeon).", "Our DFT code, r²SCAN single point, 5 runs (12 atoms): from 7 s (4×4×4 k-mesh, light settings) to 18 s (6×6×6 k-mesh) on 4 vCPUs (Intel Xeon), summing to 61 s.", "Our DFT code, r²SCAN relaxation, 2 runs (12 atoms): 11 s (180 k-points, 2 steps) and 15 s (5×5×5 k-mesh, 7 steps) on 16 vCPUs.", "Our DFT code, r²SCAN single point with band energies (12 atoms, 5×5×5 k-mesh, bands at 94 k-points): 10 s on 16 vCPUs (Intel Xeon).", "Our DFT code, r²SCAN single point with band energies, 3 runs (12 atoms, 5×5×5 k-mesh): from 16 s (bands at 21 k-points) to 19 s (bands at 33 k-points) on 4 vCPUs (Intel Xeon), summing to 52 s.", "Our DFT code, r²SCAN+SOC single point with band energies (12 atoms, 4×4×4 k-mesh, bands at 12 k-points): 11 s on 16 vCPUs (Intel Xeon).", "Together these used 21 vCPU-minutes."]}}